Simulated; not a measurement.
{"formula": "FeSiO3", "space_group": "Pbca", "property": "relaxed structure and ground state", "method": {"name": "r²SCAN+D3", "program": "dft", "in_general": "The crystal is relaxed with density functional theory in a plane-wave PAW code, using r²SCAN+D3, with spin. That is r²SCAN, a meta-GGA functional, with the D3(BJ) correction for dispersion forces. DFT starts from a learned potential's guess (PET-MAD or PET-OMat) where that lies near the starting structure, and from the starting structure too where the guess goes far. A few collinear magnetic orders are tried wherever a moment survives, and the relaxation keeps the starting symmetry unless such an order lowers it. All this is at 0 K, for perfectly ordered crystals, without zero-point energy, spin–orbit coupling or a Hubbard U. D3 adds an attraction between pairs of atoms, whose strength goes by their elements and their numbers of neighbours. It is used with Becke–Johnson damping and without its three-body term. D4 has one, but its pair terms differ too, since they depend on charges and have other fitted numbers. In the binding between layers, chains or molecules, that difference outweighed the triples in about half of 38 crystals that we compared. For some elements the pairs' strength can change abruptly with the number of neighbours, which put steps of up to 75 meV per atom in the energies of their measured crystals as we scaled the cells. Such steps turned up with Cr, Mn, Fe, Co, Ni, Ge, Mo, Tc, Ru, Pd, In, Sn, W, Re, Tl and Pb, though seldom with some of them."}, "notes": ["The dispersion term of r²SCAN+D3 can change abruptly with an atom's number of neighbours. As we scaled measured crystals' cells, this put steps of up to 43 meV per atom in the energies of some with Fe. We didn't check this crystal or its elements' references for such a step. One could make its cell and energy wrong."], "caution": "Some of these results are doubtful; see the notes after them.", "structure": {"cell": {"a": 5.223, "b": 18.487, "c": 8.997}, "sites": [["Fe", "8c", 0.1315, 0.125, 0.157], ["Fe", "8c", 0.1253, 0.1224, 0.5078], ["Si", "8c", 0.0503, 0.7242, 0.66], ["Si", "8c", 0.2137, 0.0264, 0.8332], ["O", "8c", 0.0395, 0.6887, 0.1581], ["O", "8c", 0.0562, 0.6848, 0.5008], ["O", "8c", 0.0833, 0.5523, 0.7015], ["O", "8c", 0.1809, 0.1945, 0.7341], ["O", "8c", 0.1894, 0.565, 0.9822], ["O", "8c", 0.2155, 0.5616, 0.3318]], "relaxed_in": "r²SCAN+D3", "starting_structure": "a measured one from the Crystallography Open Database", "before_relaxation": {"space_group": "Pbca", "cell": {"a": 5.239, "b": 18.417, "c": 9.073}, "sites": [["Fe", "8c", 0.1259, 0.1242, 0.1539], ["Fe", "8c", 0.1338, 0.1223, 0.5145], ["Si", "8c", 0.0486, 0.7276, 0.661], ["Si", "8c", 0.211, 0.0268, 0.8346], ["O", "8c", 0.039, 0.6847, 0.166], ["O", "8c", 0.06, 0.6881, 0.5039], ["O", "8c", 0.084, 0.5523, 0.7027], ["O", "8c", 0.182, 0.1977, 0.736], ["O", "8c", 0.193, 0.567, 0.9804], ["O", "8c", 0.215, 0.5611, 0.3374]]}}, "values": {"volume_Å3_per_atom": 10.86, "density_g_per_cm3": 4.03, "formation_energy_eV_per_atom": -2.353, "band_gap_eV": 0.97, "least_direct_gap_eV": 1.0, "magnetic_order": "antiferromagnetic", "net_spin_moment_μB_per_formula_unit": 0.0, "largest_atomic_spin_moment_μB": 3.46}, "measured": ["Measured at an unlisted temperature: a = 5.239 Å, b = 18.417 Å and c = 9.073 Å (Hugh-Jones et al., Physics and Chemistry of Minerals, 1997; COD 9006422). That crystal was made under high pressure. The relaxed volume is 0.8% smaller. In the measured cell, the relaxed fractional coordinates put every atom within 0.11 Å of its measured place."], "notes_on_the_results": {"notes": ["Relaxed FeSiO₃: space group Pbca, 80 atoms in the primitive cell, 10.86 Å³ per atom, 4.03 g/cm³", "Neighbours: Fe1 has 6 O at 2.05 to 2.23 Å [FeO₆ octahedron, angles 84 to 97°]. Fe2 has 6 O (4 at 1.96 to 2.11 and 2 at 2.45 to 2.65 Å) [1 more O at 3.12 Å]. Si1 and Si2 have 4 O at 1.60 to 1.66 Å [SiO₄ tetrahedron, angles 101 to 117°]. O1 and O6 have 1 Si at 1.61 to 1.63 Å and 3 Fe at 2.08 to 2.23 Å. O2 and O5 have 1 Si at 1.60 to 1.61 Å and 2 Fe at 1.96 to 2.14 Å. O3 and O4 have 2 Si at 1.63 to 1.66 Å (131 to 139° apart) and 1 Fe at 2.45 to 2.65 Å. The shortest Fe–Si distance is 2.88 Å, Fe–Fe 2.98 Å and Si–Si 3.01 Å.", "Formation energy: −2.353 eV per atom, from ferromagnetic bcc Fe (space group Im-3m), Si (space group Fd-3m) and O₂ molecules.", "D3's coefficients for Fe aren't steady in this crystal. As its lengths go from 85% to 102%, their change moves D3's energy by 30 meV per atom, by the program s-dftd3. In our tests of HSE06+D3, crystals in which it moved by over 8 meV per atom typically came out 2% larger in volume than in r²SCAN+rVV10, and others 3% smaller. So this cell and its energy may be false.", "Magnetism: antiferromagnetic, with no net moment. Spins are parallel out to 3.16 Å, and opposed in all of the Fe2–Fe2 pairs at 4.71 Å and in all of the Fe1–Fe2 pairs at 4.86 Å. The spins form alternating (010) layers, 4.7 Å apart. The moments within atomic spheres, whose radii are about 0.4 of each atom's shortest bond and so grow with it, are Fe1 ±3.46, Fe2 ±3.29, O1 ±0.10, O2 ±0.09, O5 ±0.08, O6 ±0.10 μB.", "This is the lowest state found from 82 collinear starts. On the structure relaxed from parallel spins, rougher runs with fewer k-points give the states these energies in meV per Fe, by the share of pairs that are opposed: this order (none of Fe1–Fe2 at 2.98 Å, all of Fe2–Fe2 at 4.71 Å, all of Fe1–Fe2 at 4.86 Å and none of Fe2–Fe2 at 5.08 Å), −2.7; none of Fe1–Fe2 at 2.98 Å, half of Fe2–Fe2 at 4.71 Å, half of Fe1–Fe2 at 4.86 Å and all of Fe2–Fe2 at 5.08 Å, −1.6; none of Fe1–Fe2 at 2.98 Å, none of Fe2–Fe2 at 4.71 Å, all of Fe1–Fe2 at 4.86 Å and none of Fe2–Fe2 at 5.08 Å, −1.5; parallel, 0; all of Fe1–Fe2 at 2.98 Å, none of Fe2–Fe2 at 4.71 Å, all of Fe1–Fe2 at 4.86 Å and none of Fe2–Fe2 at 5.08 Å, +37. With the full k-points, and relaxed only where that promised a gain, this state lies 2.7 meV per Fe below parallel spins. Relaxing this order promised next to no gain, so its structure is the one to which the parallel start relaxed. The list leaves out further states, from −1.4 up.", "Band gap (r²SCAN+D3): 0.97 eV, indirect, from Γ to a point near k = (0.3, 0, 0.03). The least direct gap is 1.00 eV, at Γ. Here k is in the reciprocal axes of the conventional cell."], "on_the_method": {"caveats": ["D3's coefficients for Fe aren't steady in this crystal. As its lengths go from 85% to 102%, their change moves D3's energy by 30 meV per atom, by the program s-dftd3. In our tests of HSE06+D3, crystals in which it moved by over 8 meV per atom typically came out 2% larger in volume than in r²SCAN+rVV10, and others 3% smaller. So this cell and its energy may be false.", "D3's coefficients change steeply with this crystal's size, which may have given it a false cell, energy, modulus or magnetic order."]}}, "run_times": {"this_calculation": ["The learned potential PET-OMat, first guess at the structure, which DFT may not use (80 atoms): 17 s on 4 vCPUs (AMD EPYC).", "r²SCAN+D3 single point, 89 runs: from 16 s (80 atoms, 18 k-points, light settings) to 3.5 min (80 atoms, 18 k-points, spin-polarised, light settings) on 16 vCPUs, summing to 1.8 h.", "r²SCAN+D3 relaxation (80 atoms, 24 k-points, spin-polarised, 9 steps): 3.4 min on 16 vCPUs (AMD EPYC).", "r²SCAN+D3 single point with band energies, 2 runs (80 atoms, 48 k-points, spin-polarised): 5.6 min (bands at 73 k-points) and 5.8 min (bands at 27 k-points) on 16 vCPUs (AMD EPYC).", "s-dftd3, D3 dispersion energies at several volumes (80 atoms): 2 s on 4 vCPUs (AMD EPYC).", "Together these used 33 vCPU-hours."]}}